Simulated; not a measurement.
{"formula": "Ga2SnSe4", "space_group": "Cccm", "property": "electric field gradients and quadrupole couplings", "method": {"name": "r²SCAN+rVV10", "program": "dft", "known_error": "In our tests on 74 crystals, 83 quadrupole couplings of various elements lay typically 10% from the measured ones, and within 25% four times in five, though small ones can be far off."}, "notes": ["The gradients are for atoms at rest. Vzz is the tensor's principal value of largest size. A coupling is the size of eQVzz/h, for the isotope's tabulated quadrupole moment Q (Stone, IAEA, INDC(NDS)-0833, 2021). A site's number counts its element's sites in the structure's order.", "Spin–orbit coupling is left out, which can move the gradients at and beside Sn. In our tests it moved some heavy elements' by next to nothing, and Bi's in Bi₂Se₃ by over half.", "The remaining notes are on the crystal's structure and ground state.", "The gap in r²SCAN+rVV10 is typically 20 to 30% too narrow, by our tests."], "caution": "Some of these results are doubtful; see the notes after them.", "structure": {"cell": {"a": 6.26, "b": 10.628, "c": 10.673}, "sites": [["Ga", "8l", 0.0017, 0.2622, 0], ["Sn", "4a", 0, 0, 0.25], ["Se", "8k", 0.25, 0.25, 0.1736], ["Se", "8l", 0.2325, 0.9227, 0]], "relaxed_in": "r²SCAN+rVV10", "starting_structure": "a calculated one from the Alexandria database"}, "values": {"sites": {"Ga": {"Vzz_1e21_V_per_m2": -2.13, "asymmetry": 0.62, "Vzz_axis": "at 23° to its shortest bond (to Se)", "isotope": "69Ga", "quadrupole_coupling_size_MHz": 8.82, "highest_NQR_line_MHz": 4.68}, "Sn": {"Vzz_1e21_V_per_m2": 3.19, "asymmetry": 0.9}, "Se1": {"Vzz_1e21_V_per_m2": -13.9, "asymmetry": 0.65}, "Se2": {"Vzz_1e21_V_per_m2": -13.2, "asymmetry": 0.92}}}, "ground_state": {"method": "r²SCAN+rVV10", "program": "dft", "energy_above_hull_meV_per_atom": 38, "magnetic_order": "none"}, "notes_on_the_results": {"notes": ["By Löwdin's projections, Ga's p orbital along the axis of Vzz holds 0.57 electrons, and the two across it 0.57 each on average. These counts move charge from anions to cations, so they compare only between sites with like neighbours, and to about 0.03 electron. In our tests an imbalance of under 0.2 electron followed the gradient poorly.", "Where the asymmetry is near 1, Vzz's sign and axis say little."]}, "run_times": {"this_property": ["r²SCAN+rVV10 single point with electric field gradients (14 atoms, 108 k-points): 29 s on 4 vCPUs (AMD EPYC).", "r²SCAN+rVV10 single point (14 atoms, 108 k-points): 42 s on 4 vCPUs (AMD EPYC).", "Together these used 4.7 vCPU-minutes."]}}